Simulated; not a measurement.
{"formula": "TlAlMo2O8", "space_group": "P-3m1", "property": "band gap", "method": {"name": "HSE06, without phonons or spin–orbit coupling, but for the values that name the coupling", "program": "dft"}, "notes": ["HSE06's band edges were sought on its k-mesh, at points where the ground state's bands lie at or near their edges, and where its own levels pointed to a narrower gap. So a place that symmetry doesn't fix is usually taken from those bands, and is only rough.", "The change that spin–orbit coupling makes to the gap is from HSE06 made self-consistent with it.", "Coordinates of k are in the reciprocal axes of the conventional cell."], "values": {"band_gap_eV": 5.25, "gap_type": "indirect", "valence_top_at": "H", "conduction_bottom_at": "near k = (0.03, 0.11, 0.17)", "least_direct_gap_eV": 5.32, "least_direct_gap_at": "A", "band_gap_with_spin_orbit_eV": 5.19, "least_direct_gap_with_spin_orbit_eV": 5.25}, "structure": {"cell": {"a": 5.566, "c": 7.362}, "sites": [["Tl", "1a", 0, 0, 0], ["Al", "1b", 0, 0, 0.5], ["Mo", "2d", "1/3", "2/3", 0.2738], ["O", "2d", "1/3", "2/3", 0.0397], ["O", "6i", 0.1582, 0.8418, 0.3491]], "relaxed_in": "r²SCAN", "starting_structure": "a calculated one from the Materials Project"}, "ground_state": {"method": "r²SCAN", "program": "dft", "energy_above_hull_meV_per_atom": 0, "band_gap_eV": 4.35, "band_gap_with_spin_orbit_eV": 4.3, "magnetic_order": "none"}, "notes_on_the_results": {"on_the_method": {"known_error": "In our tests on 35 oxides of early transition metals to which it gave over 4 eV, HSE06's gap was always wider than the measured one, mostly an edge of absorption, by 1.0 eV on average."}}, "run_times": {"this_property": ["HSE06 single point with band energies, 2 runs (12 atoms): 11 s (18 k-points, bands at 1 k-point) and 17 s (36 k-points, bands at 5 k-points) on 16 vCPUs (AMD EPYC).", "HSE06+SOC single point with band energies (12 atoms, 18 k-points, bands at 1 k-point): 54 s on 16 vCPUs (AMD EPYC).", "Together these used 22 vCPU-minutes."]}}